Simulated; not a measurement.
{"material": "amorphous Ge₀.₉Ga₀.₁O₁.₉₅ on monolayer WSe₂", "family": "amorphous insulators on monolayer channels", "design": {"channel": "WSe2", "host": "Ge", "guest": "Ga", "share": 0.1, "nitrogen": 0}, "what": "one periodic stack of amorphous Ge₀.₉Ga₀.₁O₁.₉₅ and monolayer WSe₂, with two interfaces", "formula": "Ga4W12Ge40H8O90Se24", "method": "A stack is periodic, with one perfect trigonal prismatic sheet of 12 formula units between the two faces of a film of the insulator. The film was melted and quenched alone by the learned potential PET-MAD, with every mass set to 25 u, and four hydrogens on each face, which extra anions balance (two H₂O in an oxide). Restraints kept it within 21 Å, the anions apart, and each hydrogen on an anion near its face. That potential, with D3's dispersion, laid the sheet on the film and set the stack's height. Then r²SCAN+rVV10 relaxed its atoms for up to about eight steps at Γ, and r²SCAN at one other k-point lined up the sheet and the film's middle by the potentials at their atoms. The insulator's edges are medians over 6 cells of the glass alone, which PET-MAD quenched and r²SCAN relaxed. They are from PBE0 with 1/ε∞ of exact exchange, in one snapshot of PET-MAD's zero-point and 300 K vibrations. The sheet is cut from the 2H crystal, as r²SCAN+rVV10 relaxes that. Its edges are the free sheet's in HSE06, each moved as spin–orbit coupling moves r²SCAN's. The code is our DFT code, but for the crystal, the spin–orbit shifts and the glass's ε∞, which are VASP's.", "check_against_measurements": {"summary": "This method failed its check, against 20 barriers for holes by photoemission on MoS₂ and WS₂ of one or more layers. A change of insulator was 1.31 eV off (root mean square), where 0.5 was allowed and predicting no change gives 1.28. The values were 1.0 eV off, and the worst, one each of TiO₂ and ZnO, 2.5 eV. Three changes of channel on silica were 0.95 eV off, against 0.57. Six conduction edges by internal photoemission were from 0.4 eV too low to 1.4 eV too high. These figures are from before hydrogen was tethered to the anions in the melt. The channel's gap, which the barrier for electrons subtracts, is unchecked, as are the density, the permittivity and the bonds.", "properties": {}}, "caveats": ["The barriers rest on the dipoles of the film's faces, which the potential and the assumed amount of hydrogen set, and the standard errors leave that out. The potential feels no long-range field, and nothing keeps a film unpolarised. So a stack's barriers are for the film's middle, between faces whose own can differ by 2 eV. An insulator that is grown on a sheet may meet it quite differently, and its screening of the sheet's gap isn't included.", "A stack has a gap if r²SCAN gives it over 0.3 eV at its one k-point. The others are averaged in, and the mean is unsound if they are the majority.", "By our own rule, a cell is partly crystallised if its cations' strongest Bragg peak is over half a perfect crystal's. Glassy ones have 0.15 to 0.4 of it, and some lie between.", "The hybrid's gaps of these glasses can miss those of real films by about 2 eV either way. Silica's is 9.9 eV against a measured 8.9 (Afanas'ev and Stesmans, 2000).", "The quick quench leaves defects in some films, such as molecules of water, or silicon with under four anions."], "this_stack": {"electron_barrier_ev": -0.209, "hole_barrier_ev": 5.073, "r2scan_gap_at_one_k_point_ev": 1.082}, "mean_of_all_stacks": {"electron_barrier_ev": -0.31, "hole_barrier_ev": 5.174, "percent_with_a_gap": 93.75}, "partly_crystallised": false, "strongest_bragg_peak_of_the_cations": 0.208, "closest_pair_across_without_hydrogen": {"atoms": "Se–O", "angstrom": 2.95}, "hydrogens_on_no_anion": 0, "quench_ps": 15.3, "structure_from_learned_potential": {"lattice_angstrom": [[11.424, 0.0, 0.0], [-5.712, 9.894, 0.0], [0.0, 0.0, 27.206]], "sites_fractional": [["W", 0.1512, 0.6598, 0.0533], ["Se", 0.818, 0.3272, 0.9923], ["Se", 0.8184, 0.3265, 0.1144], ["W", 0.3175, 0.9926, 0.0538], ["Se", 0.9846, 0.6601, 0.9924], ["Se", 0.9853, 0.6603, 0.1147], ["W", 0.1513, 0.16, 0.0531], ["Se", 0.8184, 0.8266, 0.992], ["Se", 0.8171, 0.8277, 0.114], ["W", 0.3175, 0.4923, 0.0527], ["Se", 0.9846, 0.159, 0.9922], ["Se", 0.9844, 0.1599, 0.1143], ["W", 0.4846, 0.8268, 0.053], ["Se", 0.1512, 0.4931, 0.992], ["Se", 0.1514, 0.4927, 0.1142], ["W", 0.4838, 0.326, 0.0535], ["Se", 0.1514, 0.9928, 0.9924], ["Se", 0.1507, 0.9934, 0.1147], ["W", 0.6513, 0.6606, 0.0533], ["Se", 0.3182, 0.3256, 0.9917], ["Se", 0.317, 0.3264, 0.1141], ["W", 0.8178, 0.9936, 0.0528], ["Se", 0.4852, 0.6602, 0.9919], ["Se", 0.4836, 0.6593, 0.1137], ["W", 0.6511, 0.1601, 0.0531], ["Se", 0.3177, 0.8267, 0.9922], ["Se", 0.3182, 0.8259, 0.1146], ["W", 0.8187, 0.4939, 0.0538], ["Se", 0.4834, 0.1585, 0.9928], ["Se", 0.4847, 0.1603, 0.1147], ["W", 0.9845, 0.8266, 0.0535], ["Se", 0.6522, 0.4941, 0.9932], ["Se", 0.6508, 0.4935, 0.1145], ["W", 0.9848, 0.3263, 0.0532], ["Se", 0.6512, 0.9935, 0.9917], ["Se", 0.6517, 0.9943, 0.1136], ["O", 0.0558, 0.6583, 0.7655], ["Ge", 0.0927, 0.6721, 0.3273], ["O", 0.686, 0.3701, 0.3645], ["O", 0.4627, 0.497, 0.4736], ["O", 0.9424, 0.2437, 0.4676], ["Ge", 0.0326, 0.3017, 0.4118], ["Ge", 0.4959, 0.5662, 0.6859], ["O", 0.8896, 0.6625, 0.5127], ["O", 0.727, 0.5032, 0.2409], ["O", 0.4965, 0.7677, 0.5472], ["O", 0.5771, 0.6334, 0.2364], ["Ge", 0.0869, 0.3003, 0.8237], ["O", 0.2886, 0.2935, 0.5774], ["O", 0.5359, 0.0316, 0.5378], ["O", 0.2334, 0.6589, 0.6028], ["Ge", 0.3802, 0.9727, 0.5076], ["O", 0.0142, 0.9941, 0.7052], ["O", 0.0622, 0.9292, 0.8064], ["Ge", 0.6631, 0.2482, 0.7047], ["O", 0.7485, 0.8959, 0.3216], ["O", 0.7796, 0.9175, 0.6598], ["O", 0.1723, 0.2691, 0.6718], ["O", 0.0158, 0.9328, 0.3264], ["Ge", 0.4576, 0.3856, 0.595], ["O", 0.8327, 0.8273, 0.41], ["O", 0.1979, 0.2229, 0.4717], ["O", 0.9276, 0.3461, 0.3761], ["O", 0.1754, 0.5796, 0.3236], ["Ge", 0.1722, 0.9763, 0.3535], ["O", 0.2481, 0.3759, 0.2938], ["O", 0.4659, 0.7605, 0.3042], ["Ge", 0.9371, 0.9768, 0.8071], ["Ge", 0.2088, 0.8057, 0.5978], ["Ge", 0.6141, 0.9311, 0.5309], ["Ge", 0.8491, 0.9692, 0.6009], ["O", 0.7939, 0.6787, 0.3177], ["O", 0.4864, 0.4198, 0.6587], ["Ga", 0.2902, 0.6771, 0.673], ["O", 0.7796, 0.1122, 0.8449], ["O", 0.7131, 0.4141, 0.7192], ["O", 0.4483, 0.3422, 0.2202], ["O", 0.0489, 0.4233, 0.8034], ["O", 0.8068, 0.8703, 0.7662], ["Ge", 0.6613, 0.1077, 0.8028], ["Ge", 0.3106, 0.3837, 0.4479], ["O", 0.1449, 0.7315, 0.6658], ["O", 0.071, 0.552, 0.5206], ["O", 0.4078, 0.4979, 0.7408], ["O", 0.2629, 0.1795, 0.7519], ["O", 0.6572, 0.7252, 0.494], ["Ge", 0.705, 0.3489, 0.598], ["O", 0.3623, 0.9311, 0.6247], ["O", 0.2054, 0.9352, 0.7289], ["Ga", 0.2341, 0.263, 0.3433], ["O", 0.7905, 0.5162, 0.6178], ["O", 0.276, 0.1327, 0.3271], ["Ge", 0.0736, 0.7626, 0.7164], ["O", 0.5939, 0.1896, 0.8372], ["Ge", 0.1851, 0.4789, 0.2759], ["O", 0.5514, 0.717, 0.395], ["O", 0.2787, 0.0939, 0.6552], ["O", 0.034, 0.2734, 0.8855], ["Ge", 0.8515, 0.4433, 0.3889], ["O", 0.3083, 0.1401, 0.8442], ["O", 0.3017, 0.6833, 0.7991], ["O", 0.7057, 0.2379, 0.6425], ["O", 0.0577, 0.8102, 0.5957], ["Ge", 0.492, 0.6175, 0.5236], ["O", 0.0876, 0.3757, 0.5914], ["Ge", 0.1808, 0.5279, 0.5587], ["O", 0.526, 0.3355, 0.9004], ["O", 0.5379, 0.8426, 0.2069], ["O", 0.2036, 0.8443, 0.3369], ["Ge", 0.2342, 0.0223, 0.7947], ["Ge", 0.9672, 0.8183, 0.5455], ["O", 0.54, 0.5493, 0.5724], ["O", 0.4015, 0.9232, 0.4482], ["O", 0.7572, 0.0253, 0.5674], ["Ge", 0.6719, 0.7048, 0.4324], ["Ge", 0.1733, 0.1245, 0.6924], ["Ge", 0.3896, 0.8506, 0.7784], ["O", 0.17, 0.982, 0.4174], ["O", 0.303, 0.5877, 0.2311], ["O", 0.6665, 0.9617, 0.4684], ["Ga", 0.7561, 0.5563, 0.6793], ["O", 0.3042, 0.525, 0.5247], ["Ge", 0.5683, 0.4294, 0.3736], ["O", 0.0428, 0.9554, 0.5062], ["Ge", 0.8521, 0.8379, 0.3463], ["O", 0.7987, 0.3598, 0.5417], ["O", 0.8746, 0.9408, 0.8668], ["Ge", 0.5715, 0.0105, 0.4307], ["O", 0.676, 0.6609, 0.6943], ["O", 0.0713, 0.1998, 0.3756], ["Ge", 0.1871, 0.0649, 0.473], ["O", 0.4363, 0.6581, 0.6572], ["O", 0.9033, 0.7867, 0.2195], ["O", 0.7384, 0.1919, 0.748], ["O", 0.3375, 0.0989, 0.5022], ["O", 0.5841, 0.9797, 0.3691], ["O", 0.5079, 0.365, 0.7972], ["O", 0.3872, 0.3463, 0.3937], ["O", 0.5188, 0.4503, 0.3157], ["Ge", 0.5665, 0.4796, 0.2543], ["Ge", 0.911, 0.5251, 0.5125], ["Ge", 0.8612, 0.6579, 0.2626], ["O", 0.8484, 0.4395, 0.4553], ["O", 0.2444, 0.8316, 0.5337], ["Ge", 0.5896, 0.8378, 0.3488], ["Ge", 0.1473, 0.569, 0.769], ["Ge", 0.3605, 0.356, 0.7759], ["O", 0.1796, 0.5328, 0.7113], ["O", 0.3762, 0.8501, 0.713], ["O", 0.5395, 0.2954, 0.5791], ["O", 0.0194, 0.0945, 0.5977], ["Ge", 0.3526, 0.9987, 0.6817], ["O", 0.8348, 0.8232, 0.575], ["O", 0.49, 0.1272, 0.7141], ["Ga", 0.7938, 0.2551, 0.4787], ["Ge", 0.4833, 0.25, 0.8444], ["O", 0.3293, 0.9443, 0.8091], ["Ge", 0.4709, 0.7011, 0.2458], ["O", 0.0304, 0.3905, 0.2451], ["O", 0.6411, 0.1819, 0.4439], ["O", 0.9099, 0.7314, 0.7005], ["O", 0.2005, 0.4366, 0.425], ["O", 0.0032, 0.6404, 0.2707], ["O", 0.2624, 0.369, 0.822], ["O", 0.6711, 0.5562, 0.4139], ["O", 0.5597, 0.9335, 0.7945], ["Ge", 0.141, 0.2625, 0.6079], ["Ge", 0.8426, 0.8532, 0.7048], ["O", 0.01, 0.1496, 0.7908], ["O", 0.9685, 0.6111, 0.374], ["H", 0.3626, 0.3021, 0.2373], ["H", 0.8244, 0.7952, 0.2138], ["H", 0.5381, 0.9164, 0.224], ["H", 0.9867, 0.4443, 0.2458], ["H", 0.6167, 0.3584, 0.9091], ["H", 0.8273, 0.1955, 0.8631], ["H", 0.0896, 0.3524, 0.9052], ["H", 0.8195, 0.983, 0.871]]}, "structure_after_r2scan": {"lattice_angstrom": [[11.424, 0.0, 0.0], [-5.712, 9.894, 0.0], [0.0, 0.0, 27.206]], "sites_fractional": [["W", 0.1412, 0.656, 0.0542], ["Se", 0.8078, 0.3234, 0.9925], ["Se", 0.8079, 0.3223, 0.1156], ["W", 0.3073, 0.9886, 0.0545], ["Se", 0.9745, 0.6564, 0.993], ["Se", 0.9753, 0.6562, 0.116], ["W", 0.141, 0.1557, 0.0542], ["Se", 0.8079, 0.8224, 0.9928], ["Se", 0.8069, 0.8233, 0.1154], ["W", 0.3075, 0.4885, 0.0538], ["Se", 0.9742, 0.1549, 0.9929], ["Se", 0.9743, 0.1559, 0.1156], ["W", 0.4744, 0.8227, 0.0539], ["Se", 0.1409, 0.4888, 0.9926], ["Se", 0.1408, 0.4885, 0.1153], ["W", 0.4738, 0.3221, 0.0543], ["Se", 0.1408, 0.9886, 0.993], ["Se", 0.1409, 0.9893, 0.1159], ["W", 0.6409, 0.6566, 0.0543], ["Se", 0.3077, 0.3217, 0.9925], ["Se", 0.307, 0.3225, 0.1155], ["W", 0.8078, 0.9897, 0.0539], ["Se", 0.4746, 0.6559, 0.9926], ["Se", 0.4732, 0.6553, 0.1151], ["W", 0.641, 0.1568, 0.0537], ["Se", 0.3076, 0.8228, 0.9927], ["Se", 0.3081, 0.822, 0.1158], ["W", 0.8089, 0.4898, 0.0546], ["Se", 0.4728, 0.1547, 0.9931], ["Se", 0.4746, 0.1559, 0.1158], ["W", 0.9743, 0.8225, 0.0546], ["Se", 0.6422, 0.4904, 0.994], ["Se", 0.6409, 0.4894, 0.1157], ["W", 0.974, 0.322, 0.054], ["Se", 0.6411, 0.9897, 0.9923], ["Se", 0.6416, 0.9911, 0.1145], ["O", 0.061, 0.6573, 0.7645], ["Ge", 0.0945, 0.6746, 0.3273], ["O", 0.6889, 0.3742, 0.3645], ["O", 0.4641, 0.4991, 0.474], ["O", 0.9461, 0.2486, 0.4675], ["Ge", 0.0358, 0.3065, 0.4115], ["Ge", 0.4991, 0.5659, 0.6858], ["O", 0.8927, 0.6662, 0.5117], ["O", 0.7294, 0.5079, 0.2411], ["O", 0.4958, 0.7693, 0.5464], ["O", 0.5783, 0.6361, 0.2362], ["Ge", 0.0902, 0.2983, 0.8233], ["O", 0.289, 0.2924, 0.5775], ["O", 0.5382, 0.0342, 0.5383], ["O", 0.238, 0.6613, 0.6022], ["Ge", 0.383, 0.9754, 0.5077], ["O", 0.018, 0.9913, 0.7025], ["O", 0.0658, 0.9274, 0.8048], ["Ge", 0.6662, 0.2468, 0.7038], ["O", 0.7491, 0.8947, 0.3228], ["O", 0.7814, 0.9163, 0.6601], ["O", 0.1742, 0.2688, 0.672], ["O", 0.0183, 0.9403, 0.3284], ["Ge", 0.4585, 0.3863, 0.5946], ["O", 0.8355, 0.8291, 0.4112], ["O", 0.2025, 0.2265, 0.4717], ["O", 0.9284, 0.3483, 0.3765], ["O", 0.1769, 0.582, 0.3245], ["Ge", 0.1742, 0.9789, 0.354], ["O", 0.2543, 0.3826, 0.2945], ["O", 0.4631, 0.7501, 0.3059], ["Ge", 0.9418, 0.9769, 0.8072], ["Ge", 0.2108, 0.8066, 0.5974], ["Ge", 0.6156, 0.9329, 0.5311], ["Ge", 0.8506, 0.9696, 0.6013], ["O", 0.8, 0.68, 0.3197], ["O", 0.4897, 0.42, 0.6583], ["Ga", 0.2941, 0.6789, 0.6722], ["O", 0.7877, 0.1103, 0.8415], ["O", 0.7169, 0.4129, 0.7183], ["O", 0.4506, 0.3416, 0.2205], ["O", 0.0532, 0.4209, 0.8013], ["O", 0.8119, 0.8716, 0.7657], ["Ge", 0.6666, 0.1069, 0.8015], ["Ge", 0.3136, 0.3867, 0.447], ["O", 0.1475, 0.7327, 0.6648], ["O", 0.0712, 0.5548, 0.5221], ["O", 0.4109, 0.4965, 0.7405], ["O", 0.2662, 0.1785, 0.7512], ["O", 0.6595, 0.7266, 0.4951], ["Ge", 0.7057, 0.3494, 0.5974], ["O", 0.3646, 0.9329, 0.6237], ["O", 0.2092, 0.9353, 0.7281], ["Ga", 0.2379, 0.2668, 0.3426], ["O", 0.7917, 0.5167, 0.6174], ["O", 0.2802, 0.1359, 0.3287], ["Ge", 0.0777, 0.7632, 0.7161], ["O", 0.6002, 0.1896, 0.8354], ["Ge", 0.1872, 0.4823, 0.2763], ["O", 0.553, 0.7179, 0.3969], ["O", 0.2831, 0.0956, 0.6548], ["O", 0.0329, 0.2683, 0.884], ["Ge", 0.8543, 0.4477, 0.3884], ["O", 0.3135, 0.1393, 0.843], ["O", 0.3071, 0.6816, 0.7966], ["O", 0.7062, 0.2368, 0.6412], ["O", 0.0585, 0.8092, 0.5952], ["Ge", 0.493, 0.6193, 0.5235], ["O", 0.0901, 0.378, 0.5926], ["Ge", 0.1815, 0.5285, 0.5589], ["O", 0.5224, 0.3338, 0.8997], ["O", 0.5444, 0.8481, 0.2091], ["O", 0.2046, 0.847, 0.3375], ["Ge", 0.2385, 0.0216, 0.7943], ["Ge", 0.9703, 0.821, 0.545], ["O", 0.5384, 0.5509, 0.573], ["O", 0.4052, 0.9235, 0.4491], ["O", 0.7564, 0.0246, 0.5688], ["Ge", 0.6751, 0.7065, 0.4334], ["Ge", 0.1769, 0.1245, 0.6922], ["Ge", 0.3943, 0.8498, 0.7772], ["O", 0.1735, 0.9824, 0.4183], ["O", 0.3022, 0.5906, 0.2312], ["O", 0.6713, 0.9661, 0.4691], ["Ga", 0.7596, 0.5561, 0.6795], ["O", 0.3049, 0.5263, 0.5248], ["Ge", 0.5725, 0.4354, 0.3728], ["O", 0.0464, 0.9602, 0.5067], ["Ge", 0.8546, 0.8389, 0.3472], ["O", 0.7993, 0.3611, 0.5412], ["O", 0.8818, 0.9375, 0.8668], ["Ge", 0.5742, 0.0105, 0.4304], ["O", 0.6789, 0.6601, 0.6943], ["O", 0.0757, 0.2049, 0.3757], ["Ge", 0.1908, 0.0683, 0.4729], ["O", 0.4398, 0.6585, 0.6573], ["O", 0.9133, 0.7985, 0.2232], ["O", 0.7421, 0.1889, 0.746], ["O", 0.3415, 0.1023, 0.5021], ["O", 0.584, 0.9766, 0.3692], ["O", 0.512, 0.3612, 0.7955], ["O", 0.3909, 0.3512, 0.3932], ["O", 0.523, 0.4571, 0.3154], ["Ge", 0.5677, 0.4824, 0.2531], ["Ge", 0.9112, 0.5268, 0.5124], ["Ge", 0.8634, 0.6622, 0.2627], ["O", 0.8502, 0.4422, 0.4552], ["O", 0.2458, 0.8345, 0.5333], ["Ge", 0.5888, 0.8338, 0.3488], ["Ge", 0.1518, 0.567, 0.7675], ["Ge", 0.3649, 0.3546, 0.7758], ["O", 0.1815, 0.5322, 0.709], ["O", 0.3791, 0.8501, 0.7117], ["O", 0.541, 0.2976, 0.578], ["O", 0.0201, 0.0961, 0.5974], ["Ge", 0.3558, 0.9991, 0.6811], ["O", 0.838, 0.8249, 0.575], ["O", 0.4931, 0.1268, 0.7136], ["Ga", 0.7959, 0.2576, 0.4775], ["Ge", 0.4891, 0.2493, 0.8442], ["O", 0.3328, 0.9423, 0.8078], ["Ge", 0.4712, 0.7027, 0.2453], ["O", 0.0306, 0.3835, 0.2483], ["O", 0.6435, 0.1827, 0.4429], ["O", 0.9131, 0.7305, 0.7006], ["O", 0.2033, 0.4408, 0.4256], ["O", 0.004, 0.6419, 0.2716], ["O", 0.266, 0.3688, 0.8211], ["O", 0.6733, 0.5572, 0.4151], ["O", 0.5645, 0.9325, 0.7926], ["Ge", 0.1422, 0.2633, 0.6083], ["Ge", 0.8462, 0.8526, 0.7047], ["O", 0.018, 0.1486, 0.7893], ["O", 0.9737, 0.6153, 0.3756], ["H", 0.3611, 0.3113, 0.2337], ["H", 0.8365, 0.8044, 0.2113], ["H", 0.52, 0.9132, 0.2203], ["H", 0.986, 0.4353, 0.2427], ["H", 0.6179, 0.3866, 0.9069], ["H", 0.8282, 0.186, 0.864], ["H", 0.0872, 0.3445, 0.9053], ["H", 0.8228, 0.9742, 0.8729]]}, "definitions": "The barrier for holes is the channel's valence edge less the insulator's, and that for electrons is the insulator's conduction edge less the channel's. By our own rule, the glass's valence edge passes over one filled level for every 20 anions, which in oxides usually puts it 0.2 to 0.7 eV under the highest, and with nitrogen can put it further. Its conduction edge passes over up to as many empty levels that are spread over fewer than ten atoms.", "run_times": ["r²SCAN and HSE06 on the channel in our DFT code, 2 runs (3 to 12 atoms): 24 to 45 s each on 16 vCPUs (AMD EPYC, Intel Xeon).", "melt, quench and vibrations of the glass with PET-MAD, 6 runs (115 atoms): 2,161 to 2,364 s each on 4 vCPUs (AMD EPYC).", "r²SCAN relaxation of the glass in our DFT code, 6 runs (115 atoms): 174 to 769 s each on 16 vCPUs (AMD EPYC, Intel Xeon).", "levels of the glass in our DFT code, once with HSE06 and twice with dielectric-dependent PBE0, 6 runs (115 atoms): 509 to 985 s each on 16 vCPUs (AMD EPYC, Intel Xeon).", "melt and quench of the film with PET-MAD, 16 runs (142 atoms): 1,406 to 2,376 s each on 4 vCPUs (AMD EPYC, Intel Xeon).", "relaxation of the sheet on the film with PET-MAD and D3, 16 runs (178 atoms): 425 to 786 s each on 4 vCPUs (AMD EPYC).", "r²SCAN+rVV10 relaxation of the stack in our DFT code, 16 runs (178 atoms): 83 to 462 s each on 16 vCPUs (AMD EPYC, Intel Xeon)."]}